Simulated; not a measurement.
{"formula": "LaBO3", "space_group": "P2_1/m", "property": "band gap under pressure", "method": {"name": "r²SCAN, from cells of slightly less and more volume with the shape and atoms relaxed, at 0 K", "program": "dft", "known_error": "In our tests of r²SCAN on nine mostly stiff crystals without moments, the gap's dE/d ln V was on average 1.0 eV from the measured one and its dE/dP 7 meV per GPa, though a soft crystal's error per GPa can be many times that."}, "notes": ["The remaining notes are on the crystal's structure and ground state.", "A real form can lie above another if it is made at high pressure or temperature. DFT can also misrank two forms, as r²SCAN puts rutile above anatase, and hcp Co above bcc.", "The gap in r²SCAN is typically 20 to 30% too narrow, by our tests."], "values": {"gap_slope_with_pressure_meV_per_GPa": 44.3, "gap_slope_with_log_volume_eV": -4.38, "least_direct_gap_slope_with_log_volume_eV": -5.07, "hydrostatic_bulk_modulus_GPa": 99.0}, "structure": {"cell": {"a": 4.188, "b": 5.09, "c": 6.339, "beta": 107.87}, "sites": [["La", "2e", 0.12, 0.25, 0.2756], ["B", "2e", 0.4974, 0.25, 0.753], ["O", "2e", 0.8264, 0.25, 0.8836], ["O", "4f", 0.3421, 0.0173, 0.6721]], "relaxed_in": "r²SCAN", "starting_structure": "a measured one from the Crystallography Open Database"}, "ground_state": {"method": "r²SCAN", "program": "dft", "energy_above_hull_meV_per_atom": 16, "band_gap_eV": 4.74, "magnetic_order": "none"}, "notes_on_the_results": {"notes": ["With 2% less and more volume (steps of 0.02 in ln V), and the shape and atoms relaxed, the pressure changes by +2.03 and −1.93 GPa, which is a bulk modulus of 99.0 GPa. Each 1% of volume changes a by 0.16%, b by 0.25% and c by 0.74%, and the angles too.", "The r²SCAN gap changes by +84 meV when squeezed and by −91 meV when stretched, so dE/d ln V is −4.38 eV and dE/dP is 44.3 meV per GPa.", "The least direct gap changes by +98 meV when squeezed and by −105 meV when stretched, so its dE/d ln V is −5.07 eV and its dE/dP is 51.3 meV per GPa.", "The remaining notes are on the crystal's structure and ground state.", "The crystal lies 16 meV per atom above another structure of this formula, a measured one (COD 2208746) in space group Pnma."]}, "run_times": {"this_property": ["r²SCAN relaxation in a fixed cell, 7 runs (10 atoms, 270 k-points): from 8 s (4 steps) to 15 s (5 steps) on 16 vCPUs (AMD EPYC), summing to 82 s.", "r²SCAN single point with band energies, 3 runs (10 atoms, 72 k-points, bands at 76 k-points): 10 s each on 4 vCPUs (AMD EPYC), summing to 30 s.", "Together these used 24 vCPU-minutes."]}}